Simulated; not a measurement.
{"formula": "Ge0.867Mg0.133Te", "space_group": "R3m", "property": "random alloy", "of": {"alloy": "Ge1-xMgxTe", "x": 0.133}, "method": {"name": "r²SCAN+rVV10 on a special quasirandom cell of 90 atoms, at 0 K and without the entropy of mixing; the gap is HSE06's without spin–orbit coupling, self-consistent on one k-point, plus what a dense mesh adds in the end members, and with degenerate band edges averaged", "program": "Our DFT code, and icet 4.0 for the arrangement", "known_error": "In our tests on 150 semiconductors to which it gave 1 to 4 eV, HSE06 missed the measured gap by 0.3 eV on average, and was up to about 1 eV too narrow in ionic ones; in 15 alloys, mostly of tetrahedral semiconductors, its bowing was 0.2 eV off on average."}, "notes": ["A point with no name holds a band edge of an end member, and in the alloy may lie on a valley's slope.", "The distances are means over each shared site's 6 nearest atoms.", "The formation energy is relative to diamond Ge, hcp Mg and trigonal Te.", "Coordinates of k are in the reciprocal axes of the conventional cell."], "structure": {"cell": {"a": 4.183, "c": 10.683}, "sites": [[{"Ge": 0.867, "Mg": 0.133}, "3a", 0, 0, 0], ["Te", "3a", 0, 0, 0.4727]], "relaxed_in": "r²SCAN+rVV10", "starting_structure": "one between the relaxed GeTe and MgTe, both begun in the structure of GeTe, which is a calculated one from the Materials Project"}, "values": {"band_gap_eV": 1.07, "band_gap_with_spin_orbit_eV": 1.0, "gap_type": "indirect", "valence_top_at": "near k = (0.17, 0, 0.76)", "conduction_bottom_at": "zone-boundary point k = (0.5, 0, 0.5)", "least_direct_gap_eV": 1.23, "gaps_to_the_conduction_edge_at_other_points_eV": {"zone-boundary point k = (0, 0, 1.5)": 1.28, "near k = (0.37, 0, 0.44)": 1.29}, "bowing_at_this_x_eV": 0.96, "end_members_gaps_in_this_structure_eV": {"GeTe": 0.72, "MgTe": 1.08}, "mixing_energy_meV_per_atom": 15.2, "interaction_parameter_eV_per_shared_site": 0.262, "formation_energy_eV_per_atom": -0.156, "density_g_per_cm3": 5.96, "volume_Å3_per_atom": 26.99, "volume_above_vegards_law_percent": -0.1, "mean_nearest_neighbour_distances_Å": {"Ge–Te": 3.01, "Mg–Te": 2.99}}, "ground_state": {"method": "r²SCAN+rVV10", "program": "our DFT code", "energy_above_hull_meV_per_atom": 41}, "repeats": [{"of": "a random alloy's supercell", "report": ["VASP and our DFT code each calculated the alloy's cell and its end members' again in r²SCAN+rVV10, with the atoms held. The cell had fewer k-points than for its values, whose error the two codes share.", "VASP's mixing energy is 0.5 meV per atom lower, and its forces on the cell differ by up to 0.02 eV/Å.", "On those k-points the cell's gap is 0.85 eV in VASP, and 0.86 in our DFT code. HSE06 wasn't repeated."], "run_times": {"this_calculation": ["Our DFT code, r²SCAN+rVV10 single point with band energies (90 atoms, 1 k-point, bands at 2 k-points): 94 s on 16 vCPUs (Intel Xeon).", "Our DFT code, r²SCAN+rVV10 single point with band energies (2 atoms, 9×9×9 k-mesh, bands at 2 k-points): 6 s on 4 vCPUs (Intel Xeon).", "Our DFT code, r²SCAN+rVV10 single point with band energies (2 atoms, 9×9×9 k-mesh, bands at 2 k-points): 7 s on 4 vCPUs (AMD EPYC)."]}}], "notes_on_the_results": {"notes": ["The gap with spin–orbit coupling is HSE06's, less the 0.07 eV that the coupling takes from r²SCAN+rVV10's gap in this cell.", "The bowing is of the gap from near k = (0.17, 0, 0.76) to zone-boundary point k = (0.5, 0, 0.5), which is 0.72 eV in GeTe and 4.15 in MgTe.", "Among measured and predicted phases the hull is of GeTe (R-3m) and MgTe (P6_3mc), and lies 26 meV per atom below the end members in this structure, from which the mixing energy is taken.", "The structure is the supercell's average, in GeTe's symmetry, and the atoms lie up to 0.13 Å from its sites. A learned potential took the relaxation's first steps, and DFT finished it."]}, "run_times": {"this_property": ["Our DFT code, r²SCAN+rVV10 single point, 2 runs (2 atoms): 4 s (196 k-points, spin-polarised) and 5 s (6×6×6 k-mesh) on 4 vCPUs (Intel Xeon).", "Our DFT code, r²SCAN+rVV10 relaxation, 2 runs (2 atoms): 7 s (7×7×7 k-mesh, 8 steps) and 7 s (9×9×9 k-mesh, 6 steps) on 4 vCPUs (Intel Xeon 6975P-C).", "Our DFT code, r²SCAN+rVV10 single point with band energies, 3 runs (2 atoms, 432 k-points): from 7 s (bands at 11 k-points) to 11 s (bands at 249 k-points) on 4 vCPUs, summing to 26 s.", "Our DFT code, r²SCAN+rVV10+SOC single point with band energies (2 atoms, 6×6×6 k-mesh, bands at 10 k-points): 8 s on 4 vCPUs (Intel Xeon Platinum 8259CL).", "The learned potential PET-MAD, first guess at the structure, which DFT may not use (2 atoms): 12 s on 4 vCPUs (AMD EPYC).", "Our DFT code, r²SCAN+rVV10 single point, 4 runs (2 atoms): from 5 s (6×6×6 k-mesh, spin-polarised) to 7 s (360 k-points) on 4 vCPUs (Intel Xeon), summing to 23 s.", "Our DFT code, r²SCAN+rVV10 relaxation, 5 runs (2 atoms): from 4 s (7×7×7 k-mesh, 2 steps) to 7 s (9×9×9 k-mesh, 4 steps) on 4 vCPUs (Intel Xeon), summing to 26 s.", "Our DFT code, r²SCAN+rVV10 relaxation (90 atoms, 2×2×2 k-mesh, 5 steps): 1.8 min on 16 vCPUs (AMD EPYC).", "Our DFT code, r²SCAN+rVV10 single point with band energies, 4 runs (2 atoms): from 3 s (6×6×6 k-mesh, bands at 20 k-points) to 5 s (6×6×6 k-mesh, bands at 112 k-points) on 4 vCPUs (Intel Xeon), summing to 15 s.", "Our DFT code, r²SCAN+rVV10 single point with band energies (90 atoms, 1 k-point, bands at 10 k-points): 58 s on 16 vCPUs (AMD EPYC).", "The learned potential PET-MAD, relaxations of the shaken end members, with the choice of their supercell (90 atoms): 35 s on 4 vCPUs (Intel Xeon).", "Our DFT code, HSE06 single point with band energies, 4 runs (2 atoms, bands at 8 k-points): from 5 s (45 k-points) to 18 s (7×7×7 k-mesh) on 16 vCPUs, summing to 36 s.", "icet and the learned potential PET-MAD, search for a special quasirandom structure, and its relaxation to start DFT from (90 atoms): 45 s on 4 vCPUs (Intel Xeon).", "Our DFT code, r²SCAN+rVV10+SOC single point with band energies, 2 runs (2 atoms, 45 k-points, bands at 8 k-points): 5 to 6 s each on 4 vCPUs (Intel Xeon).", "Our DFT code, r²SCAN+rVV10+SOC single point with band energies (90 atoms, 1 k-point, bands at 2 k-points): 2.4 min on 16 vCPUs (AMD EPYC).", "Our DFT code, HSE06 single point with unfolded bands (90 atoms, 1 k-point, bands at 4 k-points): 76 min on 32 vCPUs (Intel Xeon).", "Together these used 42 vCPU-hours.", "Of these, the runs added for a random alloy's supercell (methods run: r²SCAN+rVV10, a learned potential, HSE06, r²SCAN+rVV10+SOC) used 42 vCPU-hours.", "A calculation may also rest on runs that weren't added for it.", "Its runs, timed or not, include those on its pure end members."]}}